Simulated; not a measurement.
{"formula": "SrMg6Zn3", "space_group": "P2_1/m", "property": "plasma frequency and Fermi velocity", "method": {"name": "r²SCAN", "program": "The DFT code and BoltzTraP2 26.3.1", "known_error": "In our tests on 28 metals, its plasma frequencies missed the measured ones by 13% in the median and were mostly too high, most of all in the magnets Fe and FeSn, at 1.7 and 2.6 times the measured."}, "notes": ["BoltzTraP2 interpolated the bands from 2636 irreducible k-points. The sums over the Fermi surface are at 300 K, without spin–orbit coupling. The plasma frequency is Drude's, unscreened. All electrons are taken to have one mean free path λ, which isn't calculated. Correlations that make electrons heavier are left out."], "values": {"plasma_frequency_eV": 4.12, "rms_fermi_velocity_1e5_m_per_s": 6.05, "resistivity_times_mean_free_path_1e-16_ohm_m2": 18.8, "lowest_plasma_frequency_eV": 3.53, "highest_plasma_frequency_eV": 5.0, "resistivity_times_mean_free_path_along_best_axis_1e-16_ohm_m2": 13.6, "resistivity_times_mean_free_path_along_worst_axis_1e-16_ohm_m2": 23.5}, "structure": {"cell": {"a": 8.333, "b": 4.588, "c": 11.841, "beta": 101.03}, "sites": [["Sr", "2e", 0.0577, 0.25, 0.239], ["Mg", "2e", 0.1088, 0.25, 0.5687], ["Mg", "2e", 0.3325, 0.25, 0.8598], ["Mg", "2e", 0.3987, 0.25, 0.4657], ["Mg", "2e", 0.5996, 0.25, 0.7227], ["Mg", "2e", 0.6599, 0.25, 0.3205], ["Mg", "2e", 0.7294, 0.25, 0.9828], ["Zn", "2e", 0.0647, 0.25, 0.9689], ["Zn", "2e", 0.4291, 0.25, 0.1216], ["Zn", "2e", 0.7823, 0.25, 0.5529]], "relaxed_in": "r²SCAN", "starting_structure": "a calculated one from the Alexandria database"}, "ground_state": {"method": "r²SCAN", "program": "dft", "energy_above_hull_meV_per_atom": 32, "magnetic_order": "none"}, "notes_on_the_results": {"notes": ["The plasma frequency is 5.00 eV along b, 3.69 at 3° from the normal to the bc plane and 3.53 at 3° from c, with a root mean square of 4.12. On their own k-mesh, these sums have 0.40 states per eV and atom at the Fermi level.", "The resistivity times λ is 13.6 × 10⁻¹⁶ Ω m² along b, 22.9 at 12° from a and 23.5 at 12° from the normal to the ab plane, with a harmonic mean of 18.8."]}, "run_times": {"this_property": ["r²SCAN single point with band energies, 10 runs (20 atoms, 100 k-points): from 18 s (bands at 52 k-points) to 1.8 min (bands at 1,318 k-points) on 16 vCPUs (AMD EPYC), summing to 8.8 min.", "BoltzTraP2, band interpolation and Boltzmann transport, 5 runs (20 atoms): from 3 s (11 bands, 52 irreducible k-points) to 32 s (12 bands, 2,636 irreducible k-points) on 4 vCPUs (AMD EPYC), summing to 54 s.", "Together these used 2.4 vCPU-hours."]}}